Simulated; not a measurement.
{"formula": "SnGe3Te4", "space_group": "R3m", "property": "core-level binding energy in X-ray photoemission", "of": {"line": "Sn 3d5/2"}, "method": {"name": "HSE06 without the valence electrons' spin–orbit coupling, with a core electron taken out of one atom in a supercell of 32 atoms, and the valence electrons relaxed (ΔSCF)", "program": "our DFT code", "known_error": "In our tests without moments, this calculation in HSE06 put 15 measured lines of elements past Ti too low by 0.4 to 2.8 eV, so only differences between one element's crystals should be set against measurements."}, "notes": ["Counted from the valence band's top, an energy tells as much of that top as of the atom's charge, and a spectrum that is counted from the Fermi level would lie higher.", "If the valence band's top is mainly of the p states of Te, spin–orbit coupling would raise it, and the energy with it, by tenths of an eV.", "The energies are the calculation's own, with no measured line to set their scale. In the supercell, our DFT code's search for a lower state of the electrons was off. Satellites, vibrations and surfaces are left out.", "The remaining notes are on the crystal's structure and ground state.", "The ground state's two gaps alone don't show whether spin–orbit coupling has inverted the bands."], "caution": "Some of these results are doubtful; see the notes after them.", "structure": {"cell": {"a": 8.494, "c": 11.069}, "sites": [["Sn", "3a", 0, 0, 0], ["Ge", "9b", 0.1666, 0.8334, 0.315], ["Te", "3a", 0, 0, 0.5189], ["Te", "9b", 0.1694, 0.8306, 0.8517]], "relaxed_in": "r²SCAN+rVV10", "starting_structure": "an ordered model of a disordered alloy, made by putting other elements into a structure from the Materials Project or the Crystallography Open Database and relaxing it with the learned potential PET-OMat"}, "values": {"binding_energy_from_the_valence_band_top_eV": null, "counted_from": "the valence band's top"}, "ground_state": {"method": "r²SCAN+rVV10", "program": "our DFT code", "energy_above_hull_meV_per_atom": 38, "magnetic_order": "none"}, "repeats": [{"of": "a core-hole calculation", "report": ["Where the record gives no value, any figure that this repeat has for it isn't a value either.", "By VASP in HSE06, with a hole in the same supercell, the lines of Sn 3d5/2 span 0.00 eV. VASP gives no absolute energies, so their mean isn't repeated."]}], "notes_on_the_results": {"notes": ["The hole leaves the supercell charged, and the permittivity with which that is corrected for couldn't be calculated. So the energies are too low, by up to about 1.5 eV in a supercell of the usual size, and aren't counted as this crystal's values. The range over the sites needs no such correction.", "These are the figures that aren't counted. Sn 483.19 eV. The same calculation in plain r²SCAN gives 485.66 eV. Part of that difference is the core's own, and alike in all of the element's crystals.", "The remaining notes are on the crystal's structure and ground state.", "In r²SCAN+rVV10, a gap as narrow as this crystal's is often half the real one, or less."]}, "run_times": {"this_property": ["Our DFT code, HSE06 single point (8 atoms, 32 k-points): 14 s on 16 vCPUs (AMD EPYC).", "Our DFT code, HSE06 ΔSCF core-level binding energy from a ground state and a spin-polarised core-hole run (32 atoms, 2×2×2 k-mesh): 13 min on 32 vCPUs (AMD EPYC).", "Our DFT code, r²SCAN+rVV10 single point (8 atoms, 32 k-points): 7 s on 4 vCPUs (AMD EPYC).", "Our DFT code, r²SCAN single point (8 atoms, 32 k-points): 6 s on 4 vCPUs (AMD EPYC).", "Our DFT code, r²SCAN ΔSCF core-level binding energy from a ground state and a spin-polarised core-hole run (32 atoms, 2×2×2 k-mesh): 41 s on 16 vCPUs (AMD EPYC).", "Together these used 7.1 vCPU-hours."]}}